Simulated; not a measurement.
{"formula": "Ni6OF11", "space_group": "P1", "property": "band gap and magnetic moments under pressure", "method": {"name": "r²SCAN+U (U = 2.4 eV on Ni), from cells of slightly less and more volume with the shape and atoms relaxed, at 0 K", "program": "dft", "known_error": "In our tests of r²SCAN on nine mostly stiff crystals without moments, the gap's dE/d ln V was on average 1.0 eV from the measured one and its dE/dP 7 meV per GPa, though a soft crystal's error per GPa can be many times that, and those tests say nothing of a magnet's slopes."}, "notes": ["The remaining notes are on the crystal's structure and ground state.", "In our tests on five chlorides and bromides, the gap in r²SCAN with a U was up to 1.5 eV too narrow. We have tested no fluoride, whose gap may be several eV too narrow.", "r²SCAN+U can choose the wrong magnetic order, or give one to a crystal that really has none."], "values": {"gap_slope_with_pressure_meV_per_GPa": -34.1, "gap_slope_with_log_volume_eV": 4.19, "least_direct_gap_slope_with_log_volume_eV": null, "log_moment_slope_with_log_volume": 0.05, "hydrostatic_bulk_modulus_GPa": 123}, "structure": {"cell": {"a": 4.657, "b": 5.569, "c": 7.704, "alpha": 86.16, "beta": 89.64, "gamma": 89.5}, "sites": [["Ni", "1a", 0, 0, 0], ["Ni", "1a", 0.0008, 0.6644, 0.3301], ["Ni", "1a", 0.0113, 0.326, 0.6612], ["Ni", "1a", 0.4919, 0.1667, 0.3393], ["Ni", "1a", 0.4949, 0.8405, 0.6634], ["Ni", "1a", 0.5042, 0.4976, 0.996], ["O", "1a", 0.305, 0.1289, 0.5644], ["F", "1a", 0.1958, 0.2989, 0.8976], ["F", "1a", 0.1996, 0.6302, 0.5628], ["F", "1a", 0.1984, 0.9633, 0.2309], ["F", "1a", 0.3047, 0.4647, 0.2286], ["F", "1a", 0.3044, 0.7972, 0.8977], ["F", "1a", 0.6942, 0.1989, 0.1045], ["F", "1a", 0.699, 0.5343, 0.7607], ["F", "1a", 0.7023, 0.8676, 0.4323], ["F", "1a", 0.8025, 0.0351, 0.7684], ["F", "1a", 0.805, 0.6996, 0.0975], ["F", "1a", 0.8046, 0.3672, 0.4321]], "relaxed_in": "r²SCAN+U (U = 2.4 eV on Ni)", "starting_structure": "a calculated one from the Materials Project"}, "ground_state": {"method": "r²SCAN+U", "program": "dft", "energy_above_hull_meV_per_atom": 34, "band_gap_eV": 1.52, "magnetic_order": "antiferromagnetic"}, "notes_on_the_results": {"notes": ["With 2% less and more volume (steps of 0.02 in ln V), and the shape and atoms relaxed, in the same magnetic order, the pressure changes by +2.58 and −2.34 GPa, which is a bulk modulus of 123 GPa. Each 1% of volume changes a by 0.38%, b by 0.35% and c by 0.28%, and the angles too.", "The r²SCAN+U gap changes by −83 meV when squeezed and by +84 meV when stretched, so dE/d ln V is 4.19 eV and dE/dP is −34.1 meV per GPa.", "The least direct gap is given no slope, since the cell folds the bands of a smaller one.", "The integral of the spin density's size, which is 0.71 μB per atom, changes by −0.10% when squeezed and by +0.09% when stretched, so d ln m/d ln V is 0.05."]}, "run_times": {"this_property": ["r²SCAN+U relaxation in a fixed cell, 9 runs (36 atoms, 96 k-points, spin-polarised): from 3.5 min (3 steps) to 7.4 min (4 steps) on 16 vCPUs (AMD EPYC), summing to 52 min.", "r²SCAN+U single point with band energies, 3 runs (36 atoms, 96 k-points, spin-polarised): from 1.8 min (bands at 40 k-points) to 2.3 min (bands at 45 k-points) on 16 vCPUs (AMD EPYC), summing to 6.3 min.", "Together these used 16 vCPU-hours."]}}